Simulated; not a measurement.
{"material": "amorphous B₀.₅Ga₀.₅O₀.₉₁N₀.₃₉ on Ge", "family": "amorphous insulators on silicon, germanium and other cubic channels", "design": {"channel": "Ge", "host": "B", "guest": "Ga", "share": 0.5, "nitrogen": 0.3}, "what": "one periodic stack of amorphous B₀.₅Ga₀.₅O₀.₉₁N₀.₃₉ and Ge(001), with two interfaces", "formula": "Ga36B36Ge88N32O76", "method": "A stack is periodic, with two abrupt interfaces on Ge(001), and has no native oxide, interlayer, hydrogen or fixed charge. The insulator has just enough extra anions to take the electrons of the faces' cut bonds. The insulator was melted and quenched between the faces by the learned potential PET-MAD, with every mass set to 25 u, under restraints that keep the channel whole, its back bonds free of anions, the anions apart and the film unpolarised. Then r²SCAN relaxed it for up to about eight steps at one k-point, with the channel's inner planes held, and lined up the two sides by the potentials at their atoms. The insulator's edges are medians over 6 cells of the glass alone, which PET-MAD quenched and r²SCAN relaxed. They are from PBE0 with 1/ε∞ of exact exchange, in one snapshot of PET-MAD's zero-point and 300 K vibrations. The channel's edges are HSE06's at r²SCAN's lattice, with the valence edge raised as spin–orbit coupling raises r²SCAN's. The code is our DFT code, but for the channel's lattice and spin–orbit shift and the glass's ε∞, which are VASP's.", "check_against_measurements": {"summary": "This method failed its check, against internal photoemission from one group on 12 channels and photoemission from seven groups on silicon. Between channels, a change in the insulator's conduction edge over the channel's valence edge was 0.68 eV off (root mean square), where 0.5 was allowed and predicting no change gives 0.70. A change of insulator was 0.69 eV off for electrons, against 0.64, and 0.87 for holes, against 0.92. Without silica, both were about twice as far off as predicting no change. Against internal photoemission, the conduction edges of insulators other than silica lay 0.5 eV too low on silicon, on average, and 0.5 eV too high on germanium. Barriers for holes were 0.7 eV too high on average, and Al₂O₃'s and HfO₂'s on silicon 0.9 to 2.3 eV too high. Nine of the alloy channels weren't compared, SiGe among them. The channel's gap, which the barrier for electrons subtracts, is unchecked, as are the density, the permittivity and the bonds.", "properties": {}}, "caveats": ["The potential feels no long-range field, and it sets where the ions near the interface end up, and so the interface's dipole. Melting eight pairs again in r²SCAN moved their mean barriers by up to 0.7 eV, and the standard errors leave that out.", "A stack has a gap if r²SCAN gives it over 0.3 eV at its one k-point. The others are averaged in, and the mean is unsound if they are the majority.", "By our own rule, a cell is partly crystallised if its cations' strongest Bragg peak is over half a perfect crystal's. Glassy ones have 0.15 to 0.4 of it, and some lie between.", "The hybrid's gaps of these glasses can miss those of real films by about 2 eV either way. Silica's is 9.9 eV against a measured 8.9 (Afanas'ev and Stesmans, 2000)."], "this_stack": {"electron_barrier_ev": 2.562, "hole_barrier_ev": 2.284, "r2scan_gap_at_one_k_point_ev": 0.225}, "mean_of_all_stacks": {"electron_barrier_ev": 2.144, "hole_barrier_ev": 2.695, "percent_with_a_gap": 50.0}, "partly_crystallised": false, "strongest_bragg_peak_of_the_cations": 0.14, "mean_atom_of_the_channel_faces": {"bonds_to_insulator_anions": 1.938, "bonds_to_insulator_cations": 0.25, "bonds_along_the_face": 0.0, "share_with_under_four_bonds": 0.0}, "largest_force_left_ev_angstrom": 0.078, "quench_ps": 14.4, "structure_from_learned_potential": {"lattice_angstrom": [[11.361, 0.0, 0.0], [0.0, 11.361, 0.0], [0.0, 0.0, 33.733]], "sites_fractional": [["Ge", 0.9805, 0.9838, 0.4251], ["Ge", 0.2713, 0.2662, 0.4199], ["Ge", 0.976, 0.4954, 0.4111], ["Ge", 0.1922, 0.6911, 0.4302], ["Ge", 0.549, 0.0714, 0.427], ["Ge", 0.7677, 0.2761, 0.4056], ["Ge", 0.4753, 0.4818, 0.4096], ["Ge", 0.7665, 0.7767, 0.4233], ["Ge", 0.1223, 0.3683, 0.3787], ["Ge", 0.3867, 0.1318, 0.3792], ["Ge", 0.1211, 0.8657, 0.3852], ["Ge", 0.3546, 0.6333, 0.3802], ["Ge", 0.6239, 0.3856, 0.3689], ["Ge", 0.8872, 0.1199, 0.3764], ["Ge", 0.6204, 0.8924, 0.3856], ["Ge", 0.8632, 0.6394, 0.3756], ["Ge", 0.004, 0.2476, 0.3353], ["Ge", 0.2524, 0.9955, 0.3413], ["Ge", 0.0039, 0.7535, 0.3369], ["Ge", 0.2462, 0.4986, 0.3367], ["Ge", 0.501, 0.249, 0.3335], ["Ge", 0.7481, 0.0003, 0.3377], ["Ge", 0.4973, 0.7561, 0.3411], ["Ge", 0.7533, 0.5095, 0.3331], ["Ge", 0.125, 0.125, 0.2947], ["Ge", 0.375, 0.375, 0.2947], ["Ge", 0.125, 0.625, 0.2947], ["Ge", 0.375, 0.875, 0.2947], ["Ge", 0.625, 0.125, 0.2947], ["Ge", 0.875, 0.375, 0.2947], ["Ge", 0.625, 0.625, 0.2947], ["Ge", 0.875, 0.875, 0.2947], ["Ge", 0.0, 0.0, 0.2526], ["Ge", 0.25, 0.25, 0.2526], ["Ge", 0.0, 0.5, 0.2526], ["Ge", 0.25, 0.75, 0.2526], ["Ge", 0.5, 0.0, 0.2526], ["Ge", 0.75, 0.25, 0.2526], ["Ge", 0.5, 0.5, 0.2526], ["Ge", 0.75, 0.75, 0.2526], ["Ge", 0.125, 0.375, 0.2105], ["Ge", 0.375, 0.125, 0.2105], ["Ge", 0.125, 0.875, 0.2105], ["Ge", 0.375, 0.625, 0.2105], ["Ge", 0.625, 0.375, 0.2105], ["Ge", 0.875, 0.125, 0.2105], ["Ge", 0.625, 0.875, 0.2105], ["Ge", 0.875, 0.625, 0.2105], ["Ge", 0.0, 0.25, 0.1684], ["Ge", 0.25, 0.0, 0.1684], ["Ge", 0.0, 0.75, 0.1684], ["Ge", 0.25, 0.5, 0.1684], ["Ge", 0.5, 0.25, 0.1684], ["Ge", 0.75, 0.0, 0.1684], ["Ge", 0.5, 0.75, 0.1684], ["Ge", 0.75, 0.5, 0.1684], ["Ge", 0.125, 0.125, 0.1263], ["Ge", 0.375, 0.375, 0.1263], ["Ge", 0.125, 0.625, 0.1263], ["Ge", 0.375, 0.875, 0.1263], ["Ge", 0.625, 0.125, 0.1263], ["Ge", 0.875, 0.375, 0.1263], ["Ge", 0.625, 0.625, 0.1263], ["Ge", 0.875, 0.875, 0.1263], ["Ge", 0.0011, 0.9989, 0.0814], ["Ge", 0.2559, 0.2448, 0.0829], ["Ge", 0.0012, 0.5012, 0.0838], ["Ge", 0.2426, 0.7604, 0.0862], ["Ge", 0.5095, 0.9916, 0.0841], ["Ge", 0.737, 0.2592, 0.0841], ["Ge", 0.5021, 0.4986, 0.0806], ["Ge", 0.757, 0.7427, 0.0813], ["Ge", 0.1286, 0.3766, 0.0437], ["Ge", 0.3825, 0.1113, 0.0429], ["Ge", 0.137, 0.8795, 0.0367], ["Ge", 0.3743, 0.6444, 0.0475], ["Ge", 0.6236, 0.3723, 0.0321], ["Ge", 0.8607, 0.1292, 0.0468], ["Ge", 0.6392, 0.8724, 0.0398], ["Ge", 0.8836, 0.6182, 0.0358], ["Ge", 0.9797, 0.2613, 0.0089], ["Ge", 0.2925, 0.9771, 0.9919], ["Ge", 0.0293, 0.7372, 0.9938], ["Ge", 0.2292, 0.5392, 0.009], ["Ge", 0.515, 0.2062, 0.9949], ["Ge", 0.7437, 0.022, 0.9966], ["Ge", 0.4896, 0.765, 0.0014], ["Ge", 0.7916, 0.4629, 0.9902], ["B", 0.6013, 0.4923, 0.7319], ["B", 0.3304, 0.8182, 0.6614], ["N", 0.5823, 0.4785, 0.8309], ["O", 0.7809, 0.1031, 0.6524], ["O", 0.0246, 0.0788, 0.8483], ["O", 0.5211, 0.5005, 0.6343], ["O", 0.495, 0.9985, 0.8865], ["B", 0.9581, 0.2344, 0.5306], ["Ga", 0.1313, 0.5255, 0.588], ["Ga", 0.9756, 0.3429, 0.6084], ["B", 0.8331, 0.2255, 0.7599], ["N", 0.8855, 0.2936, 0.6509], ["O", 0.8248, 0.8965, 0.8873], ["Ga", 0.8481, 0.9064, 0.7767], ["O", 0.5726, 0.3521, 0.5673], ["Ga", 0.7608, 0.4233, 0.4901], ["N", 0.7443, 0.6509, 0.8857], ["B", 0.953, 0.9328, 0.9416], ["B", 0.8041, 0.5512, 0.9054], ["N", 0.1295, 0.6259, 0.9721], ["Ga", 0.4398, 0.5593, 0.6765], ["O", 0.2597, 0.035, 0.7221], ["Ga", 0.4871, 0.3759, 0.8568], ["Ga", 0.2579, 0.6836, 0.5306], ["N", 0.1395, 0.3694, 0.6168], ["O", 0.5247, 0.0954, 0.5511], ["B", 0.7298, 0.1275, 0.8182], ["O", 0.3799, 0.0011, 0.5096], ["O", 0.1211, 0.6485, 0.6753], ["N", 0.8906, 0.3439, 0.9718], ["O", 0.9451, 0.5646, 0.8339], ["Ga", 0.336, 0.3703, 0.9341], ["O", 0.6215, 0.8023, 0.8352], ["B", 0.551, 0.2165, 0.7768], ["B", 0.6542, 0.4971, 0.7975], ["Ga", 0.6824, 0.7917, 0.5807], ["Ga", 0.826, 0.5593, 0.5703], ["B", 0.3725, 0.9396, 0.7976], ["B", 0.4796, 0.0636, 0.5156], ["Ga", 0.111, 0.781, 0.6338], ["O", 0.716, 0.6898, 0.4626], ["O", 0.6462, 0.5939, 0.7161], ["O", 0.1972, 0.5825, 0.8991], ["B", 0.7683, 0.9184, 0.9218], ["Ga", 0.0954, 0.1424, 0.9358], ["O", 0.9355, 0.2837, 0.7485], ["Ga", 0.3311, 0.2056, 0.7901], ["B", 0.2137, 0.2519, 0.6062], ["Ga", 0.6012, 0.6274, 0.8519], ["N", 0.4949, 0.6965, 0.8907], ["N", 0.3772, 0.3765, 0.4374], ["O", 0.7224, 0.8203, 0.7558], ["Ga", 0.1998, 0.0413, 0.6699], ["B", 0.6046, 0.5534, 0.613], ["O", 0.2487, 0.9158, 0.7802], ["O", 0.7705, 0.5483, 0.9449], ["N", 0.6739, 0.1826, 0.4357], ["O", 0.4633, 0.9058, 0.7725], ["N", 0.2529, 0.5358, 0.5512], ["N", 0.7605, 0.1568, 0.8607], ["O", 0.9652, 0.3531, 0.8375], ["O", 0.703, 0.4729, 0.6012], ["Ga", 0.9796, 0.6532, 0.7917], ["N", 0.605, 0.1609, 0.8063], ["B", 0.7272, 0.6782, 0.5042], ["B", 0.1992, 0.5788, 0.9404], ["O", 0.1792, 0.2263, 0.7823], ["B", 0.4478, 0.4072, 0.4721], ["O", 0.5327, 0.4909, 0.4595], ["B", 0.8848, 0.7034, 0.631], ["O", 0.0521, 0.1597, 0.5191], ["O", 0.0501, 0.141, 0.9866], ["N", 0.2511, 0.0619, 0.9478], ["O", 0.102, 0.3461, 0.7095], ["O", 0.1109, 0.6874, 0.5915], ["O", 0.9642, 0.4841, 0.579], ["Ga", 0.196, 0.8302, 0.8258], ["B", 0.8665, 0.2849, 0.9339], ["O", 0.8848, 0.9944, 0.7316], ["N", 0.548, 0.6456, 0.9694], ["Ga", 0.4322, 0.5968, 0.9317], ["O", 0.6301, 0.9672, 0.7023], ["B", 0.2374, 0.6156, 0.6774], ["Ga", 0.0883, 0.3435, 0.7666], ["B", 0.5583, 0.3372, 0.5274], ["O", 0.0185, 0.0027, 0.9141], ["Ga", 0.5605, 0.9562, 0.655], ["O", 0.222, 0.252, 0.9222], ["N", 0.4072, 0.2371, 0.955], ["O", 0.0346, 0.0908, 0.6939], ["O", 0.2424, 0.1483, 0.4507], ["O", 0.2609, 0.5243, 0.8346], ["B", 0.3023, 0.1738, 0.9435], ["O", 0.8337, 0.7142, 0.5938], ["N", 0.2174, 0.8831, 0.655], ["N", 0.4136, 0.8823, 0.9703], ["O", 0.9586, 0.2312, 0.9136], ["N", 0.6544, 0.2996, 0.5008], ["O", 0.6542, 0.8738, 0.9289], ["B", 0.6977, 0.2276, 0.8877], ["O", 0.8739, 0.4676, 0.8893], ["O", 0.6589, 0.432, 0.763], ["Ga", 0.3225, 0.3889, 0.5464], ["O", 0.9047, 0.7975, 0.8128], ["N", 0.8591, 0.3888, 0.4396], ["Ga", 0.7944, 0.7783, 0.8532], ["O", 0.2608, 0.6987, 0.475], ["O", 0.9497, 0.7908, 0.6499], ["B", 0.7947, 0.2149, 0.6379], ["O", 0.3745, 0.0573, 0.813], ["N", 0.2325, 0.1865, 0.6461], ["O", 0.0005, 0.8279, 0.9514], ["O", 0.5752, 0.2488, 0.8834], ["O", 0.6477, 0.9347, 0.6051], ["O", 0.2057, 0.2985, 0.5219], ["O", 0.7521, 0.2829, 0.92], ["O", 0.1442, 0.6843, 0.8067], ["N", 0.8341, 0.9723, 0.9531], ["B", 0.4476, 0.3375, 0.7201], ["O", 0.8754, 0.5997, 0.651], ["Ga", 0.9685, 0.646, 0.6924], ["Ga", 0.7535, 0.6628, 0.748], ["O", 0.6996, 0.7728, 0.5273], ["O", 0.7367, 0.9949, 0.8049], ["O", 0.0181, 0.237, 0.4428], ["O", 0.3816, 0.2967, 0.6883], ["O", 0.519, 0.1098, 0.6366], ["N", 0.4927, 0.4535, 0.7169], ["Ga", 0.2138, 0.3494, 0.6705], ["Ga", 0.4922, 0.1296, 0.8502], ["B", 0.1511, 0.2126, 0.5405], ["B", 0.2798, 0.524, 0.8748], ["Ga", 0.4808, 0.8443, 0.8681], ["O", 0.078, 0.9458, 0.7443], ["Ga", 0.3982, 0.2101, 0.6403], ["O", 0.9275, 0.2445, 0.5675], ["O", 0.3029, 0.8307, 0.5406], ["N", 0.2989, 0.5139, 0.9591], ["N", 0.4474, 0.3665, 0.5115], ["B", 0.1785, 0.564, 0.8082], ["O", 0.1633, 0.1741, 0.5777], ["N", 0.9163, 0.6577, 0.742], ["Ga", 0.5241, 0.9823, 0.9429], ["O", 0.3572, 0.8508, 0.8325], ["O", 0.8771, 0.8726, 0.4413], ["O", 0.178, 0.9556, 0.5013], ["O", 0.1229, 0.4981, 0.7805], ["O", 0.073, 0.588, 0.4398], ["Ga", 0.6407, 0.7052, 0.9283], ["N", 0.4615, 0.2567, 0.7545], ["B", 0.6288, 0.201, 0.4758], ["O", 0.9085, 0.3035, 0.5007], ["B", 0.6663, 0.3519, 0.5926], ["B", 0.199, 0.9702, 0.7472], ["O", 0.7126, 0.6051, 0.7984], ["O", 0.1011, 0.8854, 0.8628], ["O", 0.7507, 0.2042, 0.7315], ["N", 0.3851, 0.4659, 0.8908], ["O", 0.4327, 0.8713, 0.6537], ["B", 0.9405, 0.3021, 0.4605], ["N", 0.5428, 0.1059, 0.4807], ["N", 0.7121, 0.2442, 0.6059], ["N", 0.7691, 0.5638, 0.5183], ["Ga", 0.7479, 0.0676, 0.7034], ["Ga", 0.6223, 0.1057, 0.5927], ["B", 0.0021, 0.0126, 0.7223], ["O", 0.8286, 0.1836, 0.797], ["O", 0.3883, 0.2588, 0.8397], ["Ga", 0.9209, 0.2032, 0.8575], ["B", 0.2843, 0.9287, 0.5176], ["N", 0.6138, 0.0943, 0.9714], ["N", 0.3336, 0.6931, 0.6726], ["O", 0.3364, 0.2948, 0.5951], ["Ga", 0.974, 0.2555, 0.6941], ["O", 0.2732, 0.5, 0.6792], ["Ga", 0.1141, 0.079, 0.4729], ["B", 0.0463, 0.9874, 0.8723], ["O", 0.604, 0.6658, 0.6014], ["Ga", 0.6117, 0.8939, 0.7864], ["B", 0.9299, 0.4596, 0.8519]]}, "structure_after_r2scan": {"lattice_angstrom": [[11.361, 0.0, 0.0], [0.0, 11.361, 0.0], [0.0, 0.0, 33.733]], "sites_fractional": [["Ge", 0.9819, 0.9808, 0.4282], ["Ge", 0.271, 0.2589, 0.4229], ["Ge", 0.9774, 0.4901, 0.4131], ["Ge", 0.1892, 0.6873, 0.4357], ["Ge", 0.5531, 0.0655, 0.4295], ["Ge", 0.7674, 0.2726, 0.408], ["Ge", 0.4725, 0.4785, 0.4132], ["Ge", 0.7706, 0.7698, 0.4254], ["Ge", 0.1244, 0.3636, 0.38], ["Ge", 0.3895, 0.1276, 0.3806], ["Ge", 0.1205, 0.8641, 0.3857], ["Ge", 0.3544, 0.6309, 0.3822], ["Ge", 0.623, 0.3849, 0.3714], ["Ge", 0.8875, 0.116, 0.3776], ["Ge", 0.6235, 0.8867, 0.3867], ["Ge", 0.866, 0.6342, 0.3763], ["Ge", 0.0026, 0.246, 0.3361], ["Ge", 0.2532, 0.9946, 0.3417], ["Ge", 0.0037, 0.7522, 0.3375], ["Ge", 0.2452, 0.4974, 0.3381], ["Ge", 0.5002, 0.2485, 0.335], ["Ge", 0.748, 0.9993, 0.3386], ["Ge", 0.4963, 0.7549, 0.3418], ["Ge", 0.7511, 0.5076, 0.3339], ["Ge", 0.125, 0.125, 0.2947], ["Ge", 0.375, 0.375, 0.2947], ["Ge", 0.125, 0.625, 0.2947], ["Ge", 0.375, 0.875, 0.2947], ["Ge", 0.625, 0.125, 0.2947], ["Ge", 0.875, 0.375, 0.2947], ["Ge", 0.625, 0.625, 0.2947], ["Ge", 0.875, 0.875, 0.2947], ["Ge", 0.0, 0.0, 0.2526], ["Ge", 0.25, 0.25, 0.2526], ["Ge", 0.0, 0.5, 0.2526], ["Ge", 0.25, 0.75, 0.2526], ["Ge", 0.5, 0.0, 0.2526], ["Ge", 0.75, 0.25, 0.2526], ["Ge", 0.5, 0.5, 0.2526], ["Ge", 0.75, 0.75, 0.2526], ["Ge", 0.125, 0.375, 0.2105], ["Ge", 0.375, 0.125, 0.2105], ["Ge", 0.125, 0.875, 0.2105], ["Ge", 0.375, 0.625, 0.2105], ["Ge", 0.625, 0.375, 0.2105], ["Ge", 0.875, 0.125, 0.2105], ["Ge", 0.625, 0.875, 0.2105], ["Ge", 0.875, 0.625, 0.2105], ["Ge", 0.0, 0.25, 0.1684], ["Ge", 0.25, 0.0, 0.1684], ["Ge", 0.0, 0.75, 0.1684], ["Ge", 0.25, 0.5, 0.1684], ["Ge", 0.5, 0.25, 0.1684], ["Ge", 0.75, 0.0, 0.1684], ["Ge", 0.5, 0.75, 0.1684], ["Ge", 0.75, 0.5, 0.1684], ["Ge", 0.125, 0.125, 0.1263], ["Ge", 0.375, 0.375, 0.1263], ["Ge", 0.125, 0.625, 0.1263], ["Ge", 0.375, 0.875, 0.1263], ["Ge", 0.625, 0.125, 0.1263], ["Ge", 0.875, 0.375, 0.1263], ["Ge", 0.625, 0.625, 0.1263], ["Ge", 0.875, 0.875, 0.1263], ["Ge", 0.9999, 0.9997, 0.0825], ["Ge", 0.2542, 0.2459, 0.0839], ["Ge", 0.0009, 0.5017, 0.0846], ["Ge", 0.2416, 0.7609, 0.087], ["Ge", 0.5076, 0.9924, 0.085], ["Ge", 0.735, 0.2605, 0.0849], ["Ge", 0.5011, 0.4991, 0.0817], ["Ge", 0.7564, 0.7426, 0.0825], ["Ge", 0.1268, 0.3759, 0.0442], ["Ge", 0.3789, 0.1119, 0.0445], ["Ge", 0.1338, 0.8801, 0.0378], ["Ge", 0.3727, 0.6432, 0.0487], ["Ge", 0.6196, 0.3737, 0.0327], ["Ge", 0.8585, 0.129, 0.0484], ["Ge", 0.6365, 0.8716, 0.0414], ["Ge", 0.8811, 0.6173, 0.0369], ["Ge", 0.977, 0.2602, 0.0105], ["Ge", 0.2896, 0.9766, 0.9947], ["Ge", 0.0276, 0.7352, 0.9965], ["Ge", 0.228, 0.5382, 0.0109], ["Ge", 0.5108, 0.2069, 0.9976], ["Ge", 0.7391, 0.0222, 0.9994], ["Ge", 0.4869, 0.7638, 0.0035], ["Ge", 0.7883, 0.4628, 0.9926], ["B", 0.5972, 0.4884, 0.7355], ["B", 0.3265, 0.8129, 0.6655], ["N", 0.5856, 0.4772, 0.835], ["O", 0.7784, 0.1004, 0.6544], ["O", 0.0226, 0.0792, 0.8524], ["O", 0.5222, 0.4944, 0.638], ["O", 0.4911, 0.9979, 0.8893], ["B", 0.9564, 0.2318, 0.5329], ["Ga", 0.1345, 0.5146, 0.5896], ["Ga", 0.9742, 0.3408, 0.6119], ["B", 0.8291, 0.2195, 0.763], ["N", 0.8822, 0.2901, 0.6538], ["O", 0.8208, 0.8969, 0.8908], ["Ga", 0.8459, 0.9024, 0.7786], ["O", 0.5738, 0.3543, 0.5684], ["Ga", 0.7652, 0.4156, 0.4931], ["N", 0.7427, 0.6531, 0.8891], ["B", 0.9482, 0.9312, 0.9447], ["B", 0.8005, 0.5526, 0.9084], ["N", 0.1282, 0.6247, 0.9749], ["Ga", 0.4372, 0.5527, 0.6794], ["O", 0.2557, 0.0306, 0.7252], ["Ga", 0.4854, 0.3749, 0.8585], ["Ga", 0.2482, 0.682, 0.5396], ["N", 0.1387, 0.3611, 0.6197], ["O", 0.5213, 0.0937, 0.5536], ["B", 0.7265, 0.1235, 0.8216], ["O", 0.3848, 0.9907, 0.5111], ["O", 0.1161, 0.6374, 0.6732], ["N", 0.8853, 0.3431, 0.9745], ["O", 0.9426, 0.5651, 0.8378], ["Ga", 0.3328, 0.3691, 0.935], ["O", 0.6194, 0.8028, 0.8381], ["B", 0.552, 0.2096, 0.7784], ["B", 0.6542, 0.4949, 0.8005], ["Ga", 0.6794, 0.7851, 0.5822], ["Ga", 0.8253, 0.5562, 0.5736], ["B", 0.3668, 0.9379, 0.8014], ["B", 0.4813, 0.0572, 0.5178], ["Ga", 0.1133, 0.7768, 0.6323], ["O", 0.7269, 0.6784, 0.4644], ["O", 0.6405, 0.5905, 0.7198], ["O", 0.1957, 0.5832, 0.9014], ["B", 0.7644, 0.9193, 0.925], ["Ga", 0.0902, 0.1417, 0.9375], ["O", 0.9321, 0.2749, 0.7506], ["Ga", 0.3291, 0.203, 0.7922], ["B", 0.2119, 0.2428, 0.6092], ["Ga", 0.6013, 0.6291, 0.8536], ["N", 0.4938, 0.6964, 0.8934], ["N", 0.3745, 0.3717, 0.4396], ["O", 0.7187, 0.8178, 0.7589], ["Ga", 0.199, 0.0345, 0.6725], ["B", 0.6046, 0.549, 0.6166], ["O", 0.2436, 0.9138, 0.7836], ["O", 0.7655, 0.5483, 0.948], ["N", 0.6762, 0.1774, 0.4381], ["O", 0.4592, 0.9032, 0.7772], ["N", 0.2609, 0.5275, 0.5553], ["N", 0.7561, 0.1538, 0.8643], ["O", 0.9583, 0.3528, 0.8411], ["O", 0.7036, 0.4696, 0.6045], ["Ga", 0.9746, 0.6502, 0.7944], ["N", 0.6022, 0.1549, 0.8093], ["B", 0.731, 0.6691, 0.5063], ["B", 0.1974, 0.5789, 0.9425], ["O", 0.177, 0.2268, 0.7862], ["B", 0.4448, 0.399, 0.475], ["O", 0.527, 0.4867, 0.4634], ["B", 0.879, 0.7055, 0.6334], ["O", 0.0463, 0.1511, 0.5229], ["O", 0.0458, 0.1392, 0.9886], ["N", 0.2468, 0.0619, 0.9514], ["O", 0.0992, 0.3408, 0.7115], ["O", 0.1257, 0.6849, 0.589], ["O", 0.9649, 0.4883, 0.5861], ["Ga", 0.1893, 0.8273, 0.8284], ["B", 0.8615, 0.2857, 0.9362], ["O", 0.8815, 0.9923, 0.7341], ["N", 0.5446, 0.6451, 0.9715], ["Ga", 0.4308, 0.5945, 0.9332], ["O", 0.6293, 0.9622, 0.7044], ["B", 0.2336, 0.6082, 0.6781], ["Ga", 0.0855, 0.3395, 0.7675], ["B", 0.5583, 0.3306, 0.5292], ["O", 0.0156, 0.9998, 0.9176], ["Ga", 0.5588, 0.949, 0.657], ["O", 0.2163, 0.2522, 0.9263], ["N", 0.4015, 0.2386, 0.9585], ["O", 0.0329, 0.0851, 0.6963], ["O", 0.2441, 0.1455, 0.4556], ["O", 0.2563, 0.5218, 0.8367], ["B", 0.2969, 0.174, 0.9474], ["O", 0.8328, 0.7128, 0.5953], ["N", 0.213, 0.8754, 0.6586], ["N", 0.4114, 0.8834, 0.974], ["O", 0.9534, 0.2311, 0.9163], ["N", 0.6557, 0.2937, 0.5031], ["O", 0.6509, 0.8753, 0.9331], ["B", 0.6927, 0.226, 0.8905], ["O", 0.8706, 0.4681, 0.893], ["O", 0.6556, 0.428, 0.7665], ["Ga", 0.3223, 0.3777, 0.5489], ["O", 0.9019, 0.7958, 0.8156], ["N", 0.8617, 0.3837, 0.4414], ["Ga", 0.7915, 0.7804, 0.8558], ["O", 0.2481, 0.6951, 0.4818], ["O", 0.9544, 0.7892, 0.6494], ["B", 0.7915, 0.2126, 0.6398], ["O", 0.3684, 0.0559, 0.8164], ["N", 0.2319, 0.1803, 0.6496], ["O", 0.9932, 0.8254, 0.9547], ["O", 0.5703, 0.2468, 0.8863], ["O", 0.6436, 0.9278, 0.607], ["O", 0.1972, 0.2921, 0.5268], ["O", 0.7466, 0.2827, 0.923], ["O", 0.1398, 0.681, 0.8092], ["N", 0.8304, 0.972, 0.9566], ["B", 0.4467, 0.332, 0.7227], ["O", 0.8589, 0.61, 0.6565], ["Ga", 0.9682, 0.6505, 0.6943], ["Ga", 0.7509, 0.6611, 0.7496], ["O", 0.6976, 0.7632, 0.5288], ["O", 0.7372, 0.9917, 0.8082], ["O", 0.0213, 0.2311, 0.4456], ["O", 0.3835, 0.2914, 0.6905], ["O", 0.5184, 0.1032, 0.6392], ["N", 0.488, 0.4497, 0.7211], ["Ga", 0.2128, 0.3428, 0.6727], ["Ga", 0.4875, 0.1284, 0.8524], ["B", 0.1457, 0.2031, 0.5448], ["B", 0.2772, 0.5239, 0.8764], ["Ga", 0.4774, 0.8434, 0.8701], ["O", 0.0734, 0.9409, 0.7473], ["Ga", 0.3975, 0.2034, 0.643], ["O", 0.9256, 0.25, 0.5695], ["O", 0.3042, 0.8283, 0.5457], ["N", 0.2965, 0.5128, 0.9612], ["N", 0.4452, 0.3513, 0.5133], ["B", 0.1731, 0.5606, 0.8103], ["O", 0.1592, 0.1633, 0.5817], ["N", 0.9148, 0.6603, 0.7443], ["Ga", 0.5201, 0.983, 0.9449], ["O", 0.3496, 0.8508, 0.8367], ["O", 0.878, 0.8696, 0.4431], ["O", 0.1793, 0.9542, 0.5067], ["O", 0.1157, 0.4941, 0.7834], ["O", 0.07, 0.5829, 0.4425], ["Ga", 0.6358, 0.708, 0.9301], ["N", 0.4602, 0.2512, 0.7572], ["B", 0.6309, 0.195, 0.4782], ["O", 0.9081, 0.2987, 0.5023], ["B", 0.6658, 0.3502, 0.5944], ["B", 0.1943, 0.9658, 0.7501], ["O", 0.7122, 0.6032, 0.8007], ["O", 0.0944, 0.8824, 0.8657], ["O", 0.7423, 0.1965, 0.7364], ["N", 0.383, 0.4666, 0.8926], ["O", 0.4274, 0.8717, 0.6625], ["B", 0.9424, 0.2965, 0.4623], ["N", 0.547, 0.0981, 0.4832], ["N", 0.7087, 0.2416, 0.6081], ["N", 0.7718, 0.5561, 0.5214], ["Ga", 0.745, 0.0649, 0.7051], ["Ga", 0.6204, 0.1013, 0.595], ["B", 0.9989, 0.0079, 0.7246], ["O", 0.8256, 0.1825, 0.801], ["O", 0.3855, 0.259, 0.842], ["Ga", 0.9156, 0.2021, 0.8595], ["B", 0.287, 0.9237, 0.5215], ["N", 0.6081, 0.0935, 0.9753], ["N", 0.3299, 0.6865, 0.6751], ["O", 0.335, 0.2842, 0.5975], ["Ga", 0.9724, 0.2483, 0.6961], ["O", 0.271, 0.4935, 0.6819], ["Ga", 0.1153, 0.0737, 0.4768], ["B", 0.0423, 0.9853, 0.8753], ["O", 0.6038, 0.6625, 0.6059], ["Ga", 0.6095, 0.8962, 0.7887], ["B", 0.9255, 0.4597, 0.8553]]}, "definitions": "The barrier for holes is the channel's valence edge less the insulator's, and that for electrons is the insulator's conduction edge less the channel's. By our own rule, the glass's valence edge passes over one filled level for every 20 anions, which in oxides usually puts it 0.2 to 0.7 eV under the highest, and with nitrogen can put it further. Its conduction edge passes over up to as many empty levels that are spread over fewer than ten atoms.", "run_times": ["r²SCAN and HSE06 on the channel's crystal in our DFT code (8 atoms): 44 s on 16 vCPUs (Intel Xeon).", "melt, quench and vibrations of the glass with PET-MAD, 6 runs (134 atoms): 4,200 to 6,665 s each on 4 vCPUs (AMD EPYC).", "r²SCAN relaxation of the glass in our DFT code, 6 runs (134 atoms): 223 to 1,014 s each on 16 vCPUs (AMD EPYC, Intel Xeon).", "levels of the glass in our DFT code, once with HSE06 and twice with dielectric-dependent PBE0, 6 runs (134 atoms): 351 to 719 s each on 16 vCPUs (AMD EPYC, Intel Xeon).", "melt and quench of the insulator on the channel with PET-MAD, 10 runs (268 atoms): 950 to 1,632 s each on 16 vCPUs (AMD EPYC, Intel Xeon).", "r²SCAN relaxation of the stack in our DFT code, 10 runs (268 atoms): 263 to 537 s each on 16 vCPUs (AMD EPYC, Intel Xeon)."]}